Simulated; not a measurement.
{"material": "amorphous Si₅₂B₂₉P₁₉ oxide", "family": "silicate glasses and oxynitrides", "design": {"base": "Si", "second": "B", "second_percent": 29, "third": "P", "third_percent": 19, "fourth": null, "fourth_percent": 0, "nitrogen": 0}, "nominal_atomic_percent": {"B": 9.83, "O": 66.1, "P": 6.44, "Si": 17.63}, "method": "One cell of this glass, which learned potentials quenched from the melt and DFT then relaxed. One cell's values scatter about the glass's. Springs kept the hot anions from pairing. So fast a quench leaves more disorder than a real glass has, and the composition may really crystallise or unmix. VASP then calculated the cells in r²SCAN+rVV10 at one k-point, without spin. A learned potential proposes how the ions follow a strain or a field, and directions in which it slides are pinned. That can leave one cell's modulus a fifth too high. The moduli are Voigt's averages, an upper bound. Neighbours are counted within 1.32 times the cation's usual distance to its three nearest anions, and their means are over the cations. The mean bond length averages each kind of bond's median. The formation energy is from the elements' crystals and molecules, with no correction. The electrons' responses are plain r²SCAN's. The spectrum is of independent electrons on a finer mesh, with the empty bands raised by HSE06's shift. Tauc's line is fitted where α is 30,000 to 200,000 per cm, and no gap is given where it ends well below the cells' lowest transitions. The index is at 633 nm, from ε∞ in a finite field, with that spectrum's dispersion.", "check_against_measurements": {"summary": "Against measurements on dense films and bulk glasses of oxides and oxynitrides, this method's mean error, and its root-mean-square error in a change, were: density 1% low and 5% (45 cases); Young's modulus 18% low and 21% (29 cases); index 1% high and 3% (34 cases); dielectric constant κ 3% low and 37% (76 cases); Tauc gap 13% low and 23% (31 cases, and 1 with no value). Over amorphous materials of all sorts, they were 1% high and 2% for 50 bond lengths, and 1% high and 13% for 53 coordination numbers. No formation energy or thermal conductivity was compared.", "properties": {"density": {"bar": "met", "least_change_taken_as_resolved": "12%"}, "Young's modulus": {"bar": "missed, with an error in a change of 21% (23% among films), against a bar of 11% and 64% for predicting no change", "least_change_taken_as_resolved": "26%"}, "refractive index": {"bar": "missed, with an error in a change of 4.1% among films, against a bar of 3.5% and 19% for predicting no change", "least_change_taken_as_resolved": "7%"}, "dielectric constant κ": {"bar": "missed, with an error in a change of 37% (45% among films), against a bar of 15% and 90% for predicting no change", "least_change_taken_as_resolved": "45%"}, "Tauc gap": {"bar": "missed, with an error in a change of 23%, against a bar of 9% and 39% for predicting no change", "least_change_taken_as_resolved": "26%"}, "mean bond length": {"bar": "missed, with an error in a change of 2.7% among films, against a bar of 2% and 22% for predicting no change", "least_change_taken_as_resolved": "4%"}, "mean coordination number": {"bar": "missed, with an error in a change of 13% (15% among films), against a bar of 10% and 69% for predicting no change", "least_change_taken_as_resolved": "17%"}}}, "atoms_in_the_cell": {"B": 10, "O": 66, "P": 6, "Si": 18}, "density_g_per_cm3": 2.168, "youngs_modulus_gpa": 44.068, "mean_coordination": 3.765, "mean_bond_length_angstrom": 1.545, "formation_energy_ev_per_atom": -2.7, "static_dielectric_constant": 3.88, "refractive_index": 1.469, "tauc_gap_ev": 8.071, "bulk_modulus_gpa": 22.855, "shear_modulus_gpa": 18.694, "electronic_dielectric_constant": 2.135, "hse06_gap_between_levels_at_gamma_ev": 6.222, "failures": [], "structure_from_the_learned_potential": {"cubic_cell_side_angstrom": 11.25, "positions_angstrom": {"B": [[8.519, 0.995, 11.239], [8.093, 2.459, 7.864], [4.492, 0.147, 7.751], [1.829, 8.362, 2.274], [7.083, 4.223, 3.156], [2.05, 10.477, 0.951], [0.016, 10.256, 5.822], [7.952, 10.017, 10.841], [5.662, 7.424, 5.969], [6.483, 8.152, 10.795]], "O": [[1.092, 8.462, 9.739], [5.649, 7.445, 0.383], [1.343, 9.371, 1.555], [4.501, 6.234, 9.593], [3.247, 10.766, 1.94], [2.705, 10.788, 4.467], [8.823, 8.395, 5.346], [4.918, 3.375, 6.243], [3.64, 8.619, 8.995], [1.222, 0.401, 0.822], [7.736, 10.212, 6.91], [5.061, 2.203, 1.112], [0.584, 5.926, 0.227], [7.822, 10.32, 9.52], [10.682, 6.68, 9.337], [5.075, 10.663, 3.731], [6.237, 4.965, 2.398], [6.692, 3.759, 4.371], [0.284, 2.567, 8.638], [7.508, 8.837, 0.095], [8.667, 6.254, 3.91], [4.137, 5.398, 0.944], [3.91, 3.792, 2.903], [2.682, 10.138, 10.971], [3.513, 10.746, 7.012], [9.119, 2.995, 8.539], [2.999, 7.536, 0.042], [8.559, 10.94, 0.404], [10.634, 5.389, 2.286], [10.003, 10.695, 5.603], [0.447, 9.007, 5.45], [2.701, 3.601, 7.711], [9.308, 5.963, 6.419], [6.842, 6.77, 5.808], [7.502, 1.266, 8.195], [2.621, 7.433, 5.458], [1.239, 4.939, 9.337], [10.226, 4.25, 4.612], [10.099, 7.607, 1.09], [2.481, 1.608, 10.141], [1.114, 7.136, 2.32], [0.31, 4.479, 6.926], [2.958, 8.432, 3.071], [0.274, 6.406, 5.179], [8.368, 4.007, 2.693], [7.554, 3.124, 6.759], [7.674, 10.546, 4.328], [6.716, 1.123, 2.62], [6.241, 1.324, 5.214], [0.3, 2.551, 11.11], [6.247, 8.141, 9.43], [5.749, 11.052, 0.618], [4.43, 1.5, 7.943], [10.188, 4.412, 10.225], [5.038, 7.349, 7.174], [0.926, 11.152, 6.313], [2.77, 1.76, 5.929], [7.39, 1.772, 0.348], [2.353, 2.544, 1.238], [10.352, 8.929, 8.191], [3.749, 1.445, 3.315], [5.56, 10.69, 8.179], [1.022, 7.398, 7.513], [9.475, 1.544, 10.508], [5.047, 8.082, 4.923], [4.105, 6.179, 3.552]], "P": [[6.195, 1.1, 1.112], [3.661, 11.156, 3.311], [11.11, 6.66, 1.512], [0.023, 5.456, 10.115], [0.116, 7.994, 8.648], [1.592, 1.728, 0.048]], "Si": [[6.473, 0.288, 3.996], [4.329, 6.609, 11.174], [4.881, 7.591, 8.737], [6.374, 2.895, 5.687], [4.631, 5.146, 2.463], [2.466, 0.182, 5.992], [8.561, 9.958, 5.567], [1.086, 7.6, 5.871], [10.31, 2.719, 9.755], [9.478, 4.961, 3.357], [10.645, 5.213, 5.853], [1.163, 3.785, 8.106], [2.636, 8.74, 10.255], [3.713, 2.586, 6.978], [3.669, 7.555, 4.236], [8.393, 6.857, 5.396], [3.73, 2.478, 2.033], [7.165, 10.952, 8.223]]}}, "structure_relaxed_by_dft": {"cubic_cell_side_angstrom": 11.244, "positions_angstrom": {"B": [[8.525, 0.994, 11.24], [8.101, 2.448, 7.854], [4.498, 0.156, 7.754], [1.827, 8.361, 2.275], [7.085, 4.209, 3.135], [2.044, 10.475, 0.945], [0.019, 10.255, 5.826], [7.952, 10.003, 10.855], [5.656, 7.425, 5.966], [6.461, 8.146, 10.802]], "O": [[1.066, 8.476, 9.728], [5.614, 7.445, 0.391], [1.339, 9.37, 1.555], [4.477, 6.233, 9.586], [3.238, 10.768, 1.946], [2.706, 10.793, 4.464], [8.822, 8.373, 5.355], [4.922, 3.384, 6.222], [3.609, 8.611, 8.972], [1.217, 0.41, 0.814], [7.719, 10.176, 6.916], [5.08, 2.219, 1.137], [0.579, 5.923, 0.224], [7.821, 10.312, 9.534], [10.681, 6.676, 9.331], [5.067, 10.652, 3.719], [6.229, 4.939, 2.376], [6.711, 3.755, 4.359], [0.3, 2.567, 8.635], [7.496, 8.822, 0.114], [8.663, 6.229, 3.904], [4.109, 5.395, 0.946], [3.894, 3.803, 2.912], [2.682, 10.136, 10.965], [3.525, 10.746, 7.001], [9.125, 2.992, 8.531], [2.964, 7.531, 0.031], [8.558, 10.933, 0.42], [10.634, 5.389, 2.277], [9.991, 10.678, 5.622], [0.464, 9.008, 5.452], [2.71, 3.62, 7.699], [9.289, 5.936, 6.413], [6.826, 6.758, 5.778], [7.52, 1.249, 8.173], [2.618, 7.405, 5.451], [1.243, 4.943, 9.333], [10.231, 4.233, 4.601], [10.107, 7.609, 1.094], [2.47, 1.599, 10.12], [1.121, 7.126, 2.315], [0.309, 4.482, 6.926], [2.951, 8.432, 3.078], [0.259, 6.407, 5.179], [8.372, 3.993, 2.667], [7.554, 3.112, 6.75], [7.666, 10.523, 4.335], [6.722, 1.101, 2.612], [6.229, 1.321, 5.199], [0.313, 2.56, 11.109], [6.217, 8.15, 9.437], [5.738, 11.066, 0.599], [4.433, 1.512, 7.931], [10.189, 4.412, 10.221], [5.048, 7.342, 7.177], [0.931, 11.151, 6.321], [2.776, 1.767, 5.921], [7.391, 1.774, 0.349], [2.367, 2.53, 1.224], [10.321, 8.913, 8.177], [3.764, 1.446, 3.316], [5.557, 10.694, 8.208], [1.011, 7.398, 7.514], [9.482, 1.545, 10.51], [5.037, 8.11, 4.936], [4.143, 6.199, 3.548]], "P": [[6.197, 1.106, 1.11], [3.659, 11.155, 3.309], [11.112, 6.656, 1.511], [0.027, 5.456, 10.107], [0.1, 7.994, 8.641], [1.597, 1.728, 0.044]], "Si": [[6.469, 0.274, 3.992], [4.298, 6.604, 11.168], [4.861, 7.59, 8.73], [6.377, 2.894, 5.67], [4.627, 5.148, 2.458], [2.47, 0.188, 5.989], [8.554, 9.935, 5.577], [1.085, 7.595, 5.869], [10.314, 2.715, 9.75], [9.479, 4.941, 3.344], [10.635, 5.2, 5.845], [1.171, 3.789, 8.098], [2.614, 8.743, 10.238], [3.72, 2.6, 6.967], [3.674, 7.561, 4.238], [8.38, 6.837, 5.388], [3.733, 2.487, 2.04], [7.167, 10.933, 8.231]]}}, "run_times": ["melt and quench on the learned potential PET-MAD-S 1.6, 6 runs (97 to 100 atoms): 4,213 to 5,245 s each on 4 vCPUs (AMD EPYC).", "r²SCAN+rVV10 relaxation in VASP, 6 runs (97 to 100 atoms): 177 to 866 s each on 16 vCPUs (AMD EPYC, Intel Xeon).", "r²SCAN response to a field in VASP, 4 runs (97 to 100 atoms): 614 to 1,838 s each on 16 vCPUs (AMD EPYC, Intel Xeon).", "r²SCAN response to a field in VASP (again, by damped steps, as the Born charges had missed their sum rule), 3 runs (97 to 100 atoms): 1,169 to 1,721 s each on 16 vCPUs (AMD EPYC, Intel Xeon).", "r²SCAN+rVV10 force constants in VASP, 4 runs (97 to 100 atoms): 558 to 692 s each on 16 vCPUs (AMD EPYC, Intel Xeon).", "r²SCAN+rVV10 elastic constants in VASP, 6 runs (97 to 100 atoms): 567 to 1,088 s each on 16 vCPUs (AMD EPYC, Intel Xeon).", "HSE06 levels in VASP, 4 runs (97 to 100 atoms): 81 to 156 s each on 16 vCPUs (AMD EPYC, Intel Xeon).", "r²SCAN optical spectrum in VASP, 4 runs (97 to 100 atoms): 482 to 567 s each on 16 vCPUs (AMD EPYC, Intel Xeon)."]}